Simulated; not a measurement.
{"formula": "Ti2InC", "space_group": "P6_3/mmc", "property": "relaxed structure and ground state", "method": {"name": "BLYP", "program": "dft", "in_general": "The crystal is relaxed with density functional theory in a plane-wave PAW code, using BLYP, a GGA functional, with spin. DFT starts from a learned potential's guess (PET-MAD or PET-OMat) where that lies near the starting structure, and from the starting structure too where the guess goes far. A few collinear magnetic orders are tried wherever a moment survives, and the relaxation keeps the starting symmetry unless such an order lowers it. All this is at 0 K, for perfectly ordered crystals, without zero-point energy, spin–orbit coupling, a Hubbard U or long-range dispersion forces."}, "structure": {"cell": {"a": 3.191, "c": 14.351}, "sites": [["Ti", "4f", "1/3", "2/3", 0.5774], ["In", "2c", "1/3", "2/3", 0.25], ["C", "2a", 0, 0, 0]], "relaxed_in": "BLYP", "starting_structure": "a calculated one from the Materials Project", "before_relaxation": {"space_group": "P6_3/mmc", "cell": {"a": 3.136, "c": 14.131}, "sites": [["Ti", "4f", "1/3", "2/3", 0.5788], ["In", "2c", "1/3", "2/3", 0.25], ["C", "2a", 0, 0, 0]]}}, "values": {"volume_Å3_per_atom": 15.82, "density_g_per_cm3": 5.84, "formation_energy_eV_per_atom": -0.622, "band_gap_eV": 0.0, "magnetic_order": "none"}, "notes_on_the_results": {"notes": ["Relaxed Ti₂InC: space group P6_3/mmc, 8 atoms in the primitive cell, 15.82 Å³ per atom, 5.84 g/cm³", "Neighbours: Ti has 3 C at 2.15 Å, 9 Ti (3 at 2.89 and 6 at 3.19 Å) and 3 In at 3.09 Å. In has 6 Ti at 3.09 Å and 6 In at 3.19 Å [anticuboctahedron]. C has 6 Ti at 2.15 Å [CTi₆ octahedron, angles 84 to 96°].", "Formation energy: −0.622 eV per atom, from hcp Ti (space group P6_3/mmc), tetragonal In (space group I4/mmm) and graphite (space group P6_3/mmc).", "Magnetism: no moments. No lower state came from starting with parallel spins.", "Band gap (BLYP): none, so it is a metal. The density of states at the Fermi level, averaged over about 0.1 eV, is 0.33 per eV per atom."]}, "run_times": {"this_calculation": ["BLYP single point, 5 runs (8 atoms): from 4 s (363 k-points, light settings) to 7 s (1,024 k-points) on 4 vCPUs (AMD EPYC), summing to 26 s.", "BLYP relaxation (8 atoms, 432 k-points, 6 steps): 9 s on 4 vCPUs (AMD EPYC).", "BLYP single point with band energies (8 atoms, 432 k-points, bands at 164 k-points): 9 s on 4 vCPUs (AMD EPYC).", "Together these used 2.9 vCPU-minutes."]}}